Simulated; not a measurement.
{"formula": "C15H16O5", "space_group": "P-1", "property": "band gap", "method": {"name": "HSE06, without phonons or spin–orbit coupling, but for the values that name the coupling", "program": "dft", "known_error": ""}, "notes": ["HSE06's band edges were sought on its k-mesh, at points where the ground state's bands lie at or near their edges, and where its own levels pointed to a narrower gap. So a place that symmetry doesn't fix is usually taken from those bands, and is only rough.", "Coordinates of k are in the reciprocal axes of the conventional cell."], "values": {"band_gap_eV": 3.47, "gap_type": "indirect", "valence_top_at": "zone-boundary point k = (0, 0.5, 0)", "conduction_bottom_at": "zone-boundary point k = (0.5, −0.5, 0.5)", "least_direct_gap_eV": 3.51, "least_direct_gap_at": "near k = (0.42, 0.35, −0.45)", "band_gap_with_spin_orbit_eV": 3.47}, "structure": {"cell": {"a": 7.13, "b": 8.935, "c": 10.482, "alpha": 95.27, "beta": 89.62, "gamma": 107.54}, "sites": [["C", "2i", 0.0045, 0.1792, 0.2097], ["C", "2i", 0.0069, 0.6967, 0.426], ["C", "2i", 0.0261, 0.2387, 0.8682], ["C", "2i", 0.0329, 0.336, 0.1779], ["C", "2i", 0.0578, 0.1421, 0.7476], ["C", "2i", 0.1306, 0.9846, 0.2955], ["C", "2i", 0.1406, 0.2401, 0.6367], ["C", "2i", 0.1583, 0.1341, 0.2703], ["C", "2i", 0.1795, 0.9302, 0.8099], ["C", "2i", 0.1835, 0.8349, 0.4746], ["C", "2i", 0.2784, 0.9298, 0.3639], ["C", "2i", 0.307, 0.7406, 0.8931], ["C", "2i", 0.3388, 0.8898, 0.8611], ["C", "2i", 0.4529, 0.6786, 0.9519], ["C", "2i", 0.4691, 0.3954, 0.6128], ["H", "2i", 0.0314, 0.8411, 0.0582], ["H", "2i", 0.0651, 0.3693, 0.495], ["H", "2i", 0.0529, 0.6149, 0.3576], ["H", "2i", 0.0785, 0.6976, 0.1495], ["H", "2i", 0.1638, 0.3253, 0.9024], ["H", "2i", 0.1341, 0.9114, 0.5457], ["H", "2i", 0.1919, 0.1657, 0.565], ["H", "2i", 0.2945, 0.2246, 0.2994], ["H", "2i", 0.2906, 0.792, 0.5214], ["H", "2i", 0.3379, 0.8537, 0.2975], ["H", "2i", 0.4017, 0.0319, 0.3978], ["H", "2i", 0.3953, 0.6279, 0.0406], ["H", "2i", 0.4099, 0.5112, 0.3382], ["H", "2i", 0.4823, 0.976, 0.8753], ["H", "2i", 0.4086, 0.2284, 0.028], ["H", "2i", 0.4808, 0.5847, 0.8874], ["O", "2i", 0.1295, 0.632, 0.8742], ["O", "2i", 0.1835, 0.4471, 0.1908], ["O", "2i", 0.2183, 0.0773, 0.7788], ["O", "2i", 0.3103, 0.3672, 0.6858], ["O", "2i", 0.4785, 0.3266, 0.5093]], "relaxed_in": "r²SCAN+rVV10", "starting_structure": "a measured one from the Crystallography Open Database"}, "ground_state": {"method": "r²SCAN+rVV10", "program": "dft", "energy_above_hull_meV_per_atom": 198, "band_gap_eV": 2.72, "magnetic_order": "none"}, "notes_on_the_results": {"notes": ["Spin–orbit coupling doesn't change the gap in r²SCAN on this structure, and so is taken not to change HSE06's.", "The remaining notes are on the crystal's structure and ground state.", "Its volume ends 8% smaller than in the measured structure from which it began. The calculation leaves out thermal and zero-point expansion."]}, "run_times": {"this_property": ["HSE06 single point with band energies (72 atoms, 18 k-points, bands at 8 k-points): 52 s on 32 vCPUs (Intel Xeon).", "r²SCAN single point, 2 runs (72 atoms): 7 s (18 k-points) and 16 s (72 k-points) on 16 vCPUs (AMD EPYC).", "r²SCAN single point with band energies, 3 runs (72 atoms, 18 k-points): from 15 s (bands at 60 k-points) to 21 s (bands at 94 k-points) on 16 vCPUs, summing to 51 s.", "r²SCAN+SOC single point with band energies (72 atoms, 18 k-points, with a search for the band edges over many further k-points): 27 s on 16 vCPUs (AMD EPYC).", "Together these used 55 vCPU-minutes.", "Of these, the runs added for a study of the band edges with spin–orbit coupling (methods run: r²SCAN, r²SCAN+SOC) used 27 vCPU-minutes.", "A calculation may also rest on runs that weren't added for it."]}}